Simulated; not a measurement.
{"formula": "KNaGeO3", "space_group": "Pna2_1", "property": "electric field gradients and quadrupole couplings", "method": {"name": "r²SCAN", "program": "dft", "known_error": "In our tests on 74 crystals, 83 quadrupole couplings of various elements lay typically 10% from the measured ones, and within 25% four times in five, though small ones can be far off."}, "notes": ["The gradients are for atoms at rest. Vzz is the tensor's principal value of largest size. A coupling is the size of eQVzz/h, for the isotope's tabulated quadrupole moment Q (Stone, IAEA, INDC(NDS)-0833, 2021). A site's number counts its element's sites in the structure's order.", "The remaining notes are on the crystal's structure and ground state.", "The gap in r²SCAN is typically 20 to 30% too narrow, by our tests."], "caution": "Some of these results are doubtful; see the notes after them.", "values": {"sites": {"K": {"Vzz_1e21_V_per_m2": 0.73, "asymmetry": 0.91, "isotope": "39K", "quadrupole_coupling_size_MHz": 1.07, "highest_NQR_line_MHz": 0.601}, "Na": {"Vzz_1e21_V_per_m2": 0.63, "asymmetry": 0.74, "Vzz_axis": "towards a neighbouring O", "isotope": "23Na", "quadrupole_coupling_size_MHz": 1.6, "highest_NQR_line_MHz": 0.868}, "Ge": {"Vzz_1e21_V_per_m2": -12.3, "asymmetry": 0.83, "isotope": "73Ge", "quadrupole_coupling_size_MHz": 58.5, "highest_NQR_line_MHz": 9.19}, "O1": {"Vzz_1e21_V_per_m2": 9.15, "asymmetry": 0.78, "isotope": "17O", "quadrupole_coupling_size_MHz": 5.66, "highest_NQR_line_MHz": 1.55}, "O2": {"Vzz_1e21_V_per_m2": 9.99, "asymmetry": 0.1, "isotope": "17O", "quadrupole_coupling_size_MHz": 6.18, "highest_NQR_line_MHz": 1.85}, "O3": {"Vzz_1e21_V_per_m2": 9.65, "asymmetry": 0.08, "isotope": "17O", "quadrupole_coupling_size_MHz": 5.97, "highest_NQR_line_MHz": 1.79}}}, "structure": {"cell": {"a": 6.89, "b": 10.643, "c": 4.765}, "sites": [["K", "4a", 0.1153, 0.2351, 0], ["Na", "4a", 0.1221, 0.9175, 0.0165], ["Ge", "4a", 0.1296, 0.5501, 0.9772], ["O", "4a", 0.0839, 0.531, 0.6031], ["O", "4a", 0.1341, 0.7078, 0.0444], ["O", "4a", 0.1633, 0.9614, 0.5352]], "relaxed_in": "r²SCAN", "starting_structure": "a calculated one from the Materials Project"}, "ground_state": {"method": "r²SCAN", "program": "dft", "energy_above_hull_meV_per_atom": 0, "magnetic_order": "none"}, "notes_on_the_results": {"notes": ["Where the asymmetry is near 1, Vzz's sign and axis say little."]}, "run_times": {"this_property": ["r²SCAN single point with electric field gradients (24 atoms, 120 k-points): 13 s on 16 vCPUs (AMD EPYC)."]}}